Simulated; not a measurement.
{"formula": "CaRhCuGe2", "space_group": "I-4m2", "property": "Bader charges", "method": {"name": "r²SCAN, with Bader's analysis of the density", "program": "our DFT code", "known_error": "In our tests on over 100 crystals, our DFT code's and VASP's mean charges of an element differed by 0.01 e in the median, and by about 0.3 e at most, in perchlorates, where our DFT code's match a calculation with all the electrons."}, "notes": ["A Bader charge is not an oxidation state: in a salt it's usually smaller, and in an alloy it also counts how the atoms share the space.", "Our own script averages the atoms' charges, and gives any maximum of the density on a bond between two like atoms of a non-metal or metalloid to those atoms.", "Electrons between the atoms, as in an electride, count as an atom's unless the density has a maximum there."], "values": {"mean_charges_e": {"Ca": 1.42, "Rh": -0.72, "Cu": -0.07, "Ge": -0.32}, "mean_basin_volumes_Å3": {"Ca": 13.5, "Rh": 20.5, "Cu": 14.5, "Ge": 19.8}}, "structure": {"cell": {"a": 4.131, "c": 10.343}, "sites": [["Ca", "2a", 0, 0, 0], ["Rh", "2c", 0, 0.5, 0.25], ["Cu", "2d", 0, 0.5, 0.75], ["Ge", "4e", 0, 0, 0.3759]], "relaxed_in": "r²SCAN", "starting_structure": "a calculated one from the Alexandria database"}, "ground_state": {"method": "r²SCAN", "program": "our DFT code", "energy_above_hull_meV_per_atom": 74, "magnetic_order": "none"}, "run_times": {"this_property": ["Our DFT code, r²SCAN single point with Bader charges (5 atoms, 972 k-points): 13 s on 4 vCPUs (AMD EPYC)."]}}